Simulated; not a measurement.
{"formula": "TaVMo6", "space_group": "Cmmm", "property": "Bader charges", "method": {"name": "r²SCAN, with Bader's analysis of the density", "program": "our DFT code", "known_error": "In our tests on over 100 crystals, our DFT code's and VASP's mean charges of an element differed by 0.01 e in the median, and by about 0.3 e at most, in perchlorates, where our DFT code's match a calculation with all the electrons."}, "notes": ["Sites are numbered by element in the order of the structure's list, and are given only where an element's atoms differ by 0.05 e or more.", "A Bader charge is not an oxidation state: in a salt it's usually smaller, and in an alloy it also counts how the atoms share the space.", "Our own script averages the atoms' charges, and gives any maximum of the density on a bond between two like atoms of a non-metal or metalloid to those atoms.", "Electrons between the atoms, as in an electride, count as an atom's unless the density has a maximum there.", "The values leave out spin–orbit coupling."], "values": {"mean_charges_e": {"Ta": 0.57, "V": 0.76, "Mo": -0.22}, "charges_of_unlike_sites_e": {"Mo1": -0.29, "Mo2": -0.29, "Mo3": -0.08}, "mean_basin_volumes_Å3": {"Ta": 14.9, "V": 10.9, "Mo": 16.5}}, "structure": {"cell": {"a": 6.297, "b": 8.909, "c": 4.443}, "sites": [["Ta", "2a", 0, 0, 0], ["V", "2b", 0.5, 0, 0], ["Mo", "4e", 0.25, 0.25, 0], ["Mo", "4h", 0.2554, 0, 0.5], ["Mo", "4j", 0, 0.2509, 0.5]], "relaxed_in": "r²SCAN", "starting_structure": "a calculated one from the Alexandria database"}, "ground_state": {"method": "r²SCAN", "program": "our DFT code", "energy_above_hull_meV_per_atom": 22, "magnetic_order": "none"}, "run_times": {"this_property": ["Our DFT code, r²SCAN single point with Bader charges (8 atoms, 672 k-points): 45 s on 4 vCPUs (AMD EPYC)."]}}